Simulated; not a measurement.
{"formula": "Mg", "space_group": "P6_3/mmc", "property": "core-level binding energy in X-ray photoemission", "of": {"line": "Mg 2p3/2"}, "method": {"name": "HSE06 without the valence electrons' spin–orbit coupling, with a core electron lifted to the Fermi level on one atom in a supercell of 36 atoms, and the valence electrons relaxed (ΔSCF)", "program": "dft", "known_error": "In our tests without moments, this calculation in HSE06 missed 25 measured lines of B to Ti by 0.45 eV on average, mostly on the low side."}, "notes": ["The energies are the calculation's own, with no measured line to set their scale. In the supercell, the DFT code's search for a lower state of the electrons was off. Satellites, vibrations and surfaces are left out."], "values": {"binding_energy_from_the_fermi_level_eV": 49.65, "counted_from": "the Fermi level"}, "structure": {"cell": {"a": 3.18, "c": 5.155}, "sites": [["Mg", "2c", "1/3", "2/3", 0.25]], "relaxed_in": "r²SCAN", "starting_structure": "a measured one from the Crystallography Open Database"}, "ground_state": {"method": "r²SCAN", "program": "dft", "energy_above_hull_meV_per_atom": 0, "magnetic_order": "none"}, "notes_on_the_results": {"notes": ["The same calculation in plain r²SCAN gives 50.99 eV. Part of that difference is the core's own, and alike in all of the element's crystals.", "The energies include +0.09 eV, by which a finer search of the k-points moves their zero in the ground state's own functional."]}, "run_times": {"this_property": ["HSE06 single point (2 atoms, 864 k-points): 10 s on 16 vCPUs (AMD EPYC).", "HSE06 ΔSCF core-level binding energy from a ground state and a spin-polarised core-hole run (36 atoms, 48 k-points): 12 min on 32 vCPUs (AMD EPYC).", "r²SCAN single point (2 atoms, 864 k-points): 5 s on 4 vCPUs (AMD EPYC).", "r²SCAN ΔSCF core-level binding energy from a ground state and a spin-polarised core-hole run (36 atoms, 48 k-points): 84 s on 16 vCPUs (AMD EPYC).", "Together these used 6.7 vCPU-hours."]}}